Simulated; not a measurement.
{"formula": "CaLa2ZrO6", "space_group": "R-3", "property": "relaxed structure and formation energy", "method": {"name": "r²SCAN", "program": "dft", "known_error": "On oxides and halides in our tests, it missed measured formation enthalpies by 0.07 eV per atom and volumes by 1% on average. Its competing phases and elements may have used any of our builds. Put on one zero, their energies agreed within 0.13 meV per atom in nine of ten, but about one magnetic run in fifty ended in another state."}, "notes": ["A learned potential took the relaxation's first steps, and DFT finished it. No distortion of lower symmetry was looked for, except any that an order of spins or orbitals brings, so the crystal may be unstable against one.", "The hull is built from a list of measured and predicted phases of these elements, in the same method. Most of those were relaxed by a learned potential and then loosely by DFT, which in a few left the potential's cell as it was.", "In our tests the cohesive energies of 22 transition metals missed by 0.4 eV per atom on average, and a compound carries its elements' errors in proportion.", "Through its 6 O, Ca shares faces with 2 La, edges with 6 La, and corners with 6 Zr. Through its 9 O, La shares faces with 1 Ca and 1 Zr, edges with 3 Ca, 6 La and 3 Zr, and corners with 6 La. Through its 6 O, Zr shares faces with 2 La, edges with 6 La, and corners with 6 Ca.", "Our list of phases has no other structure of this formula, so none was compared.", "The gap in r²SCAN is typically 20 to 30% too narrow, by our tests."], "values": {"formation_energy_eV_per_atom": -3.616, "energy_above_hull_meV_per_atom": 39, "cohesive_energy_eV_per_atom": 6.88, "band_gap_eV": 4.8, "gap_is_direct": true, "least_direct_gap_eV": 4.8, "density_g_per_cm3": 5.64, "volume_Å3_per_atom": 14.87, "magnetic_order": "none", "dimensions_of_bonding": 3, "is_polar": false, "nearest_neighbours_Å": {"Zr–O": 2.1, "Ca–O": 2.32, "La–O": 2.35}, "neighbours": {"Ca": "6 O at 2.32 Å [CaO₆ octahedron, angles 82 to 98°]", "La": "9 O (3 at 2.35, 3 at 2.71 and 3 at 3.35 Å) and 1 Zr at 3.36 Å [3 more O at 3.66 Å]", "Zr": "6 O at 2.10 Å [ZrO₆ octahedron]", "O": "1 Zr at 2.10 Å, 1 Ca at 2.32 Å and 3 La (1 at 2.35, 1 at 2.71 and 1 at 3.35 Å)"}, "shortest_distances_of_other_pairs_Å": {"Ca–La": 3.59, "La–La": 3.96}, "lowest_mixture_of_other_formulas": [{"formula": "La2Zr2O7", "space_group": "Fd-3m", "share_of_atoms": 0.55, "formation_energy_eV_per_atom": -3.801, "structure_is_from": "the Materials Project"}, {"formula": "La2O3", "space_group": "P-3m1", "share_of_atoms": 0.25, "formation_energy_eV_per_atom": -3.683, "structure_is_from": "the Materials Project"}, {"formula": "CaO", "space_group": "Fm-3m", "share_of_atoms": 0.2, "formation_energy_eV_per_atom": -3.219, "structure_is_from": "the Materials Project"}], "energy_above_that_mixture_meV_per_atom": 39}, "structure": {"cell": {"a": 5.985, "c": 14.381}, "sites": [["Ca", "3a", 0, 0, 0], ["La", "6c", 0, 0, 0.2661], ["Zr", "3b", 0, 0, 0.5], ["O", "18f", 0.04, 0.2999, 0.5868]], "relaxed_in": "r²SCAN", "before_relaxation": {"source": "a calculated one from the Alexandria database", "space_group": "R-3", "cell": {"a": 6.032, "c": 14.644}, "sites": [["Ca", "3a", 0, 0, 0], ["La", "6c", 0, 0, 0.271], ["Zr", "3b", 0, 0, 0.5], ["O", "18f", 0.0348, 0.2968, 0.588]]}}, "notes_on_the_results": {"notes": ["The formation energy is relative to fcc Ca, double hcp La, ω-Zr (lower in r²SCAN than its usual form) and O₂ molecules.", "No moments survive from a start with parallel spins.", "The band gap is direct, at the zone-boundary point k = (0.5, 0, 0.5). Here k is in the reciprocal axes of the conventional cell."]}, "run_times": {"relaxation_and_ground_state": ["The learned potential PET-MAD, first guess at the structure, which DFT may not use (10 atoms): 13 s on 4 vCPUs (AMD EPYC).", "r²SCAN single point, 2 runs (10 atoms): 11 s (4×4×4 k-mesh, spin-polarised) and 12 s (7×7×7 k-mesh) on 4 vCPUs (AMD EPYC).", "r²SCAN relaxation (10 atoms, 4×4×4 k-mesh, 6 steps): 9 s on 4 vCPUs (AMD EPYC).", "r²SCAN single point with band energies, 3 runs (10 atoms, 4×4×4 k-mesh): from 8 s (bands at 46 k-points) to 13 s (bands at 81 k-points) on 4 vCPUs (AMD EPYC), summing to 31 s.", "Together these used 5.1 vCPU-minutes."]}}